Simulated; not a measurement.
{"formula": "Ta3Sn", "space_group": "P4/mmm", "property": "relaxed structure and formation energy", "method": {"name": "r²SCAN", "program": "our DFT code", "known_error": "On alloys and other crystals with few anions or none in our tests, it missed measured formation enthalpies by 0.05 eV per atom and volumes by 1.5% on average. Its competing phases and elements may have used any of our builds. Put on one zero, their energies agreed within 0.13 meV per atom in nine of ten, but about one magnetic run in fifty ended in another state."}, "notes": ["A learned potential took the relaxation's first steps, and DFT finished it. No distortion of lower symmetry was looked for, except any that an order of spins or orbitals brings, so the crystal may be unstable against one.", "The values with spin–orbit coupling rest on a further run, with no atom moved. All the others leave it out. In our tests on six compounds, our DFT code and VASP differed by 0.01 eV per atom on average in the coupling's effect on the formation energy.", "The hull is built from a list of measured and predicted phases of these elements, in the same method. Most of those were relaxed by a learned potential and then loosely by DFT, which in a few left the potential's cell as it was.", "In our tests the cohesive energies of 22 transition metals missed by 0.4 eV per atom on average, and a compound carries its elements' errors in proportion.", "The states at the Fermi level are averaged over about 0.1 eV.", "A label such as Ta1 counts that element's sites, in the structure's order.", "The formation energy is relative to bcc Ta and grey Sn.", "r²SCAN puts grey tin, the reference for Sn, about 0.1 eV per atom too far below white tin, the metal (against the real difference in Mehl et al., arXiv:2010.07168). So a metal's formation energy can be about 0.1 eV too high for each Sn atom, as our fit to measured intermetallics also finds, with a wide scatter. That changes its energy above the hull only where elemental Sn is a competing phase."], "structure": {"cell": {"a": 4.444, "c": 3.753}, "sites": [["Ta", "1a", 0, 0, 0], ["Ta", "2e", 0, 0.5, 0.5], ["Sn", "1c", 0.5, 0.5, 0]], "relaxed_in": "r²SCAN", "before_relaxation": {"source": "a calculated one from the Alexandria database", "space_group": "P4/mmm", "cell": {"a": 4.473, "c": 3.754}, "sites": [["Ta", "1a", 0, 0, 0], ["Ta", "2e", 0, 0.5, 0.5], ["Sn", "1c", 0.5, 0.5, 0]]}}, "values": {"formation_energy_eV_per_atom": -0.026, "energy_above_hull_meV_per_atom": 59, "cohesive_energy_eV_per_atom": 6.81, "band_gap_eV": 0.0, "states_at_fermi_level_per_eV_per_atom": 0.9, "unenhanced_sommerfeld_coefficient_mJ_per_K2_per_mol_of_atoms": 2.11, "density_g_per_cm3": 14.82, "volume_Å3_per_atom": 18.53, "magnetic_order": "none", "formation_energy_with_spin_orbit_eV_per_atom": -0.04, "band_gap_with_spin_orbit_eV": 0.0, "states_at_fermi_level_with_spin_orbit_per_eV_per_atom": 0.95, "dimensions_of_bonding": 3, "is_polar": false, "nearest_neighbours_Å": {"Ta–Sn": 2.91, "Ta–Ta": 2.91}, "neighbours": {"Ta1": "8 Ta at 2.91 Å and 4 Sn at 3.14 Å [cuboctahedron]", "Ta2": "8 Ta (4 at 2.91 and 4 at 3.14 Å) and 4 Sn at 2.91 Å [cuboctahedron]", "Sn": "12 Ta (8 at 2.91 and 4 at 3.14 Å) [cuboctahedron]"}, "shortest_distances_of_other_pairs_Å": {"Sn–Sn": 3.75}, "lowest_mixture_of_other_formulas": [{"formula": "Ta13Sn3", "space_group": "Pmmm", "share_of_atoms": 0.923, "formation_energy_eV_per_atom": -0.091, "structure_is_from": "our own calculations"}, {"formula": "Sn", "share_of_atoms": 0.077}], "energy_above_that_mixture_meV_per_atom": 59}, "measured": ["Measured on SnTa3 (A15, Pm-3n): band gap 0 eV (a metal, no gap).", "Measured on Ta3Sn (Pm-3n): volume 18.36 Å³/atom (diffraction)."], "notes_on_the_results": {"notes": ["Another structure of this formula, a measured one (COD 4123983) in space group Pm-3n, lies 59 meV per atom below the crystal. That structure has a formation energy of −0.084 eV per atom and 18.6 Å³ per atom, and is listed with 8 atoms in its primitive cell. On its own mesh of k-points, that structure's gap is zero in r²SCAN.", "No lower state came from starting with parallel or opposed spins."]}, "run_times": {"relaxation_and_ground_state": ["The learned potential PET-MAD, first guess at the structure, which DFT may not use (4 atoms): 12 s on 4 vCPUs (AMD EPYC).", "Our DFT code, r²SCAN single point, 15 runs: from 5 s (4 atoms, 432 k-points, light settings) to 24 s (8 atoms, 216 k-points, spin-polarised, light settings) on 4 vCPUs (Intel Xeon), summing to 3.2 min.", "Our DFT code, r²SCAN relaxation (4 atoms, 490 k-points, 5 steps): 12 s on 4 vCPUs (Intel Xeon).", "Our DFT code, r²SCAN relaxation (4 atoms, 2,816 k-points, 4 steps): 14 s on 16 vCPUs (Intel Xeon).", "Our DFT code, r²SCAN single point with band energies (4 atoms, 588 k-points, bands at 283 k-points): 13 s on 4 vCPUs (Intel Xeon).", "Our DFT code, r²SCAN single point with density of states (4 atoms, 2,000 k-points): 15 s on 4 vCPUs (Intel Xeon).", "Our DFT code, r²SCAN+SOC single point with density of states (4 atoms, 2,000 k-points): 37 s on 16 vCPUs (Intel Xeon).", "Together these used 30 vCPU-minutes."]}}